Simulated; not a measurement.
{"formula": "CoSc7Br12", "space_group": "R-3", "property": "orbital make-up of the electronic states", "method": {"name": "r²SCAN+rVV10, with Löwdin's projections of the states", "program": "our DFT code", "known_error": "In our tests on 61 crystals, our DFT code and VASP agreed within 0.05 eV on a centre and 1 point on a share nine times in ten, but another choice of orbitals often changes a share by 10 to 60% of itself, and typically moves a centre by 0.1 eV, or by 0.3 for an early metal's d and 0.7 for a metal's p."}, "notes": ["Our DFT code projects the states on free atoms' orbitals, made orthogonal by Löwdin's method, and our own script averages over energy, so counts and shares are approximate.", "A shell's centre is the mean energy of the middle 80% of its filled states, over all its element's atoms, and its marks are the means around their 10% and 90% points. Its count includes its share of the bonds, so a formally empty shell has one too.", "Energies are from the valence-band top, and states are counted down to −12 eV, or −17 for Sc 3d and Br 4p. A shell may have gaps between its marks, so its centre is a mean and needn't be a level. Weight in a distant band can pull a mark far out, and the centre too.", "The shares of the highest filled and the lowest empty state are means over any states that are degenerate with them. Those within 0.3 eV can differ, since a flatter band nearby can outweigh that state.", "The rest of the states lies in shells that aren't named, such as most elements' outer s, or in no orbital, as between the atoms. Most metals' empty p shells aren't projected on, so their neighbours' counts and shares take in part of that weight.", "The d shell of Sc is wide enough to take in part of the neighbours' states, so its weight in the filled states can be too high.", "These states are calculated without spin–orbit coupling, which would split Br 4p."], "caution": "The crystal's structure or ground state is in some doubt; see the notes after the results.", "values": {"filled_shells": {"Co 3d": {"electrons_per_atom": 7.8, "centre_eV": -1.93, "lower_mark_eV": -2.0, "upper_mark_eV": -1.8}, "Sc 3d": {"electrons_per_atom": 1.7, "centre_eV": -2.59, "lower_mark_eV": -6.1, "upper_mark_eV": -0.1}, "Br 4p": {"electrons_per_atom": 5.4, "centre_eV": -4.88, "lower_mark_eV": -6.2, "upper_mark_eV": -3.6}}, "shares_within_0.3_eV_of_the_valence_band_top_percent": {"Sc 3d": 74, "Br 4p": 6, "the rest": 20}, "shares_within_0.3_eV_of_the_conduction_band_bottom_percent": {"Sc 3d": 87, "Br 4p": 9, "Co 3d": 1, "the rest": 3}, "shares_of_the_highest_filled_state_percent": {"Sc 3d": 72, "Br 4p": 8, "the rest": 20}, "shares_of_the_lowest_empty_state_percent": {"Sc 3d": 86, "Br 4p": 10, "the rest": 4}}, "structure": {"cell": {"a": 13.754, "c": 9.57}, "sites": [["Co", "3a", 0, 0, 0], ["Sc", "3b", 0, 0, 0.5], ["Sc", "18f", 0.0444, 0.1609, 0.8593], ["Br", "18f", 0.0198, 0.5874, 0.6587], ["Br", "18f", 0.0501, 0.1761, 0.3383]], "relaxed_in": "r²SCAN+rVV10", "starting_structure": "a calculated one from the Materials Project"}, "ground_state": {"method": "r²SCAN+rVV10", "program": "our DFT code", "energy_above_hull_meV_per_atom": 0, "magnetic_order": "none"}, "notes_on_the_results": {"notes": ["The remaining notes are on the crystal's structure and ground state.", "In r²SCAN+rVV10, a gap as narrow as this crystal's is often half the real one, or less."]}, "run_times": {"this_property": ["Our DFT code, r²SCAN+rVV10 single point with density of states (20 atoms, 4×4×4 k-mesh, 8×8×8 k-mesh for the density of states): 78 s on 16 vCPUs (AMD EPYC)."]}}